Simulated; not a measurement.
{"formula": "BaAgAs", "space_group": "P6_3/mmc", "property": "point defect", "of": {"defect": "Ba on Ag's site"}, "method": {"name": "r²SCAN+rVV10 supercell at one k-point, searched from several starting structures in PBEsol, corrected for its size, and set against HSE06's band edges", "program": "VASP 6.6.1, with our DFT code for the band edges and the permittivity, and pydefect 0.10.1 for the correction"}, "notes": ["Only the nearest neighbours are listed, so longer bonds may be left out."], "caution": "Some of these results are doubtful; see the notes after them.", "values": {"host_band_gap_eV": 0.69, "stable_charges": [1, 0], "transition_levels": [{"charges": "+1/0", "above_valence_band_eV": 0.69, "below_conduction_band_eV": 0.0, "kind": "shallow donor"}], "formation_energy_with_fermi_level_at_valence_band_top_eV": {"+1": 1.75, "0": 2.43}, "formation_energy_with_fermi_level_in_mid_gap_eV": 2.09, "growth_for_these_energies": {"favours_the_defect": "most", "chemical_potentials_from_elements_at_0_K_eV": {"Ba": -1.08, "Ag": 0.0}, "in_equilibrium_with": ["elemental Ag", "solid Ba₃As₂ (structure by analogy)"]}, "opposite_growth": {"chemical_potentials_from_elements_at_0_K_eV": {"Ba": -2.67, "Ag": 0.0}, "in_equilibrium_with": ["elemental Ag", "solid BaAs₃ from the Materials Project"], "adds_to_formation_energy_eV": 1.6}}, "structure": {"cell": {"a": 4.607, "c": 8.91}, "sites": [["Ba", "2a", 0, 0, 0], ["Ag", "2c", "1/3", "2/3", 0.25], ["As", "2d", "1/3", "2/3", 0.75]], "relaxed_in": "r²SCAN+rVV10", "starting_structure": "a measured one from the Crystallography Open Database"}, "ground_state": {"method": "r²SCAN+rVV10", "program": "our DFT code", "energy_above_hull_meV_per_atom": 0, "magnetic_order": "none"}, "notes_on_the_results": {"notes": ["Charges from +1 to −3 were calculated, in a supercell of 48 atoms whose images lie 12.0 Å apart. There, at one mean-value k-point, away from Γ, VASP relaxed 19 defect structures with PBEsol, and then, with r²SCAN+rVV10, the best at each charge that the defect held. A relaxation stops, often at its first step in the second functional, once it is predicted to gain under 4 meV more in the first or 8 meV in the second, and that gain is counted. One that runs out of steps may have up to 50 meV left. The size correction (after Kumagai and Oba) uses a static permittivity of 20 to 22 by axis, from our DFT code's perturbation theory with r²SCAN. That functional gives this crystal a direct gap of only 0.41 eV, so the permittivity is a rough one, from a coarse k-mesh that avoids the points of high symmetry.", "Aligned by the mean electrostatic potential, HSE06's valence-band top lies 0.20 eV below r²SCAN+rVV10's, and its conduction-band bottom 0.19 eV above r²SCAN+rVV10's, whose gap is 0.30 eV with the supercell's settings. Unless it is said below, a deep level stays put while those edges move, so its depth changes by that edge's shift.", "The level (+1/0) is shallow: no deeper state of its electron was found by a search that began in PBEsol, and a hydrogen-like model with a calculated band mass of 0.081 free-electron masses binds it by under 0.01 eV.", "At a charge of +1, it has 4 As at 3.00 to 3.33 Å and 3 Ba at 3.32 to 3.35 Å, where Ag had 3 As at 2.66 Å and 3 Ba at 3.47 Å, and lies 0.9 Å off the site.", "At a charge of −1 the extra electrons spread widely from each of the search's usual starting structures that settled in PBEsol, whose conduction band lies too low. So four distorted starting structures were relaxed again at a k-point where that band lies 0.17 eV higher. None gave a settled structure with those electrons localised in the gap. A DX centre isn't ruled out.", "With the Fermi level at the valence-band top, the formation energy is 3.40 eV at a charge of −1, 4.46 eV at −2 and 5.71 eV at −3. By these runs those charges are never stable, and in a larger cell the defect may not keep them.", "The remaining notes are on the crystal's structure and ground state.", "In r²SCAN+rVV10, a gap as narrow as this crystal's is often half the real one, or less."], "on_the_method": {"known_error": "This sort of defect wasn't checked systematically, but donors' levels deeper than 0.1 eV were 0.4 eV from measured ones on average, and anion vacancies' 0.6 eV; formation energies were 0.5 eV off for Schottky and Frenkel pairs, nearly all in halides, and a like calculation of neutral oxygen vacancies was 0.8 eV off."}}, "run_times": {"this_property": ["Our DFT code, r²SCAN single point, 2 runs (6 atoms): 6 s (75 k-points) and 8 s (320 k-points) on 4 vCPUs (AMD EPYC).", "Our DFT code, r²SCAN single point with band energies, 2 runs (6 atoms, 196 k-points): 8 s (bands at 3 k-points) and 19 s (bands at 76 k-points) on 4 vCPUs (AMD EPYC).", "Our DFT code, HSE06 single point (6 atoms, 108 k-points): 23 s on 16 vCPUs (Intel Xeon).", "Our DFT code, r²SCAN single point with band energies (6 atoms, 196 k-points, bands at 4 k-points): 10 s on 4 vCPUs (Intel Xeon).", "Our DFT code, r²SCAN DFPT permittivity and Born charges with their ground state (6 atoms, 75 k-points): 5.0 min on 4 vCPUs (Intel Xeon).", "Our DFT code, r²SCAN DFPT Γ-point phonons with their ground state (6 atoms, 75 k-points): 16 min on 4 vCPUs (Intel Xeon).", "pydefect, finite-size charge corrections, 21 runs: 2 to 3 s each on 4 vCPUs, summing to 46 s.", "Its runs, timed or not, include those on the perfect crystal, and any on an element, but not those behind its hull of competing phases."]}}